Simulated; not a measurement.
{"formula": "BaAgIrF6", "space_group": "P312", "property": "relaxed structure and formation energy", "method": {"name": "r²SCAN", "program": "our DFT code", "known_error": "On oxides and halides in our tests, it missed measured formation enthalpies by 0.07 eV per atom and volumes by 1% on average. Its competing phases and elements may have used any of our builds. Put on one zero, their energies agreed within 0.13 meV per atom in nine of ten, but about one magnetic run in fifty ended in another state."}, "notes": ["A learned potential took the relaxation's first steps, and DFT finished it. No distortion of lower symmetry was looked for, except any that an order of spins or orbitals brings, so the crystal may be unstable against one.", "The values with spin–orbit coupling rest on a further run, with no atom moved. All the others leave it out. In our tests on six compounds, our DFT code and VASP differed by 0.01 eV per atom on average in the coupling's effect on the formation energy.", "The hull is built from a list of measured and predicted phases of these elements, in the same method. Most of those were relaxed by a learned potential and then loosely by DFT, which in a few left the potential's cell as it was.", "In our tests the cohesive energies of 22 transition metals missed by 0.4 eV per atom on average, and a compound carries its elements' errors in proportion.", "The formation energy is relative to fcc Ag, bcc Ba, fcc Ir and F₂ molecules.", "Our list of phases has no other structure of this formula, so none was compared.", "r²SCAN puts Cu's and Ag's filled d levels too high, so such a compound's gap is typically 1 to 2 eV too narrow, and can close.", "With spin–orbit coupling a gap in r²SCAN is usually too narrow, so it needn't be nearer the real one than the gap without."], "structure": {"cell": {"a": 5.931, "c": 5.243}, "sites": [["Ag", "1a", 0, 0, 0], ["Ba", "1d", "1/3", "2/3", 0.5], ["Ir", "1e", "2/3", "1/3", 0], ["F", "6l", 0.3855, 0.0511, 0.785]], "relaxed_in": "r²SCAN", "before_relaxation": {"source": "a calculated one from the Alexandria database", "space_group": "P312", "cell": {"a": 6.047, "c": 5.245}, "sites": [["Ag", "1a", 0, 0, 0], ["Ba", "1d", "1/3", "2/3", 0.5], ["Ir", "1e", "2/3", "1/3", 0], ["F", "6l", 0.3859, 0.0509, 0.7859]]}}, "values": {"formation_energy_eV_per_atom": -2.337, "energy_above_hull_meV_per_atom": 99, "cohesive_energy_eV_per_atom": 4.26, "band_gap_eV": 2.34, "gap_is_direct": false, "least_direct_gap_eV": 2.42, "density_g_per_cm3": 5.73, "volume_Å3_per_atom": 17.75, "magnetic_order": "none", "formation_energy_with_spin_orbit_eV_per_atom": -2.349, "band_gap_with_spin_orbit_eV": 1.94, "least_direct_gap_with_spin_orbit_eV": 2.0, "dimensions_of_bonding": 3, "is_polar": false, "nearest_neighbours_Å": {"Ir–F": 2.02, "Ag–F": 2.43, "Ba–F": 2.61}, "neighbours": {"Ag": "6 F at 2.43 Å [AgF₆ octahedron, angles 71 to 100°]", "Ba": "6 F at 2.61 Å [BaF₆ octahedron, angles 82 to 98°]", "Ir": "6 F at 2.02 Å [IrF₆ octahedron]", "F": "1 Ir at 2.02 Å, 1 Ag at 2.43 Å and 1 Ba at 2.61 Å"}, "shortest_distances_of_other_pairs_Å": {"Ag–Ir": 3.42}, "lowest_mixture_of_other_formulas": [{"formula": "BaIrF6", "space_group": "R-3", "share_of_atoms": 0.778, "formation_energy_eV_per_atom": -2.726, "structure_is_from": "the Materials Project"}, {"formula": "Ag2F", "space_group": "P-3m1", "share_of_atoms": 0.167, "formation_energy_eV_per_atom": -0.847, "structure_is_from": "the Materials Project"}, {"formula": "BaF2", "space_group": "Fm-3m", "share_of_atoms": 0.042, "formation_energy_eV_per_atom": -4.183, "structure_is_from": "the Materials Project"}, {"formula": "Ir", "share_of_atoms": 0.014}], "energy_above_that_mixture_meV_per_atom": 99}, "notes_on_the_results": {"notes": ["Through its 6 F, Ag shares edges with 3 Ir, and corners with 6 Ba. Through its 6 F, Ba shares corners with 6 Ag and 6 Ir. Through its 6 F, Ir shares edges with 3 Ag, and corners with 6 Ba.", "No moments survive from a start with parallel spins.", "The band gap is indirect, from a point near k = (0.32, 0.32, 0.5) to Γ. The least direct gap lies at Γ. Here k is in the reciprocal axes of the conventional cell."]}, "run_times": {"relaxation_and_ground_state": ["The learned potential PET-MAD, first guess at the structure, which DFT may not use (9 atoms): 9 s on 4 vCPUs (Intel Xeon).", "Our DFT code, r²SCAN single point, 3 runs (9 atoms): from 7 s (4×4×4 k-mesh) to 15 s (7×7×7 k-mesh) on 4 vCPUs (AMD EPYC), summing to 35 s.", "Our DFT code, r²SCAN relaxation (9 atoms, 80 k-points, 6 steps): 16 s on 4 vCPUs (AMD EPYC).", "Our DFT code, r²SCAN single point with band energies, 2 runs (9 atoms, 80 k-points): 11 s (bands at 22 k-points) and 17 s (bands at 67 k-points) on 4 vCPUs (AMD EPYC).", "Our DFT code, r²SCAN+SOC single point with band energies (9 atoms, 4×4×4 k-mesh, bands at 10 k-points): 15 s on 4 vCPUs (AMD EPYC).", "Our DFT code, r²SCAN+SOC single point with band energies (9 atoms, 4×4×4 k-mesh, with a search for the band edges over many further k-points): 9 s on 16 vCPUs (AMD EPYC).", "Together these used 9.3 vCPU-minutes."]}}